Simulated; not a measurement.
{"formula": "C13H9BrO", "space_group": "P-1", "property": "orbital make-up of the electronic states", "method": {"name": "r²SCAN+rVV10, with Löwdin's projections of the states", "program": "our DFT code", "known_error": "In our tests on 61 crystals, our DFT code and VASP agreed within 0.05 eV on a centre and 1 point on a share nine times in ten, but another choice of orbitals often changes a share by 10 to 60% of itself, and typically moves a centre by 0.1 eV, or by 0.3 for an early metal's d and 0.7 for a metal's p."}, "notes": ["Our DFT code projects the states on free atoms' orbitals, made orthogonal by Löwdin's method, and our own script averages over energy, so counts and shares are approximate.", "A shell's centre is the mean energy of the middle 80% of its filled states, over all its element's atoms, and its marks are the means around their 10% and 90% points. Its count includes its share of the bonds, so a formally empty shell has one too.", "What a shell has below the lowest energy that is counted, as in the 2s bands of N, O and F, is left out, so its count can be short.", "Energies are from the valence-band top, and states are counted down to −12 eV. A shell may have gaps between its marks, so its centre is a mean and needn't be a level. Weight in a distant band can pull a mark far out, and the centre too.", "The shares of the highest filled and the lowest empty state are means over any states that are degenerate with them. Those within 0.3 eV can differ, since a flatter band nearby can outweigh that state.", "The rest of the states lies in shells that aren't named, such as most elements' outer s, or in no orbital, as between the atoms.", "These states are calculated without spin–orbit coupling, which would split Br 4p.", "The remaining notes are on the crystal's structure and ground state.", "In a crystal of molecules, the gap in r²SCAN+rVV10 was typically 35 to 45% narrower than by G₀W₀ in our tests."], "structure": {"cell": {"a": 6.045, "b": 7.082, "c": 11.947, "alpha": 97.8, "beta": 97.81, "gamma": 91.15}, "sites": [["C", "2i", 0.0082, 0.1398, 0.1813], ["C", "2i", 0.0246, 0.2657, 0.4975], ["C", "2i", 0.0479, 0.8433, 0.7093], ["C", "2i", 0.1026, 0.2438, 0.3837], ["C", "2i", 0.1099, 0.3382, 0.7078], ["C", "2i", 0.1836, 0.2689, 0.6043], ["C", "2i", 0.2126, 0.2152, 0.1627], ["C", "2i", 0.2448, 0.3337, 0.8106], ["C", "2i", 0.3094, 0.3157, 0.3648], ["C", "2i", 0.3628, 0.3028, 0.2546], ["C", "2i", 0.3952, 0.1929, 0.606], ["C", "2i", 0.4555, 0.2585, 0.8092], ["C", "2i", 0.4675, 0.8137, 0.2916], ["H", "2i", 0.0547, 0.6036, 0.2936], ["H", "2i", 0.1066, 0.9341, 0.8894], ["H", "2i", 0.208, 0.8979, 0.6938], ["H", "2i", 0.1884, 0.3889, 0.8905], ["H", "2i", 0.2568, 0.2036, 0.0772], ["H", "2i", 0.304, 0.8734, 0.291], ["H", "2i", 0.4274, 0.3858, 0.435], ["H", "2i", 0.4552, 0.1373, 0.5275], ["H", "2i", 0.5225, 0.3609, 0.2408], ["O", "2i", 0.1761, 0.7219, 0.497], ["Br", "2i", 0.3535, 0.7395, 0.0506]], "relaxed_in": "r²SCAN+rVV10", "starting_structure": "a measured one from the Crystallography Open Database"}, "values": {"filled_shells": {"C 2p": {"electrons_per_atom": 2.8, "centre_eV": -4.33, "lower_mark_eV": -9.1, "upper_mark_eV": -0.6}, "H 1s": {"electrons_per_atom": 0.7, "centre_eV": -5.35, "lower_mark_eV": -9.5, "upper_mark_eV": -2.6}, "O 2p": {"electrons_per_atom": 4.6, "centre_eV": -2.76, "lower_mark_eV": -6.1, "upper_mark_eV": 0.0}, "Br 4p": {"electrons_per_atom": 5.0, "centre_eV": -2.13, "lower_mark_eV": -5.3, "upper_mark_eV": -0.5}}, "shares_within_0.3_eV_of_the_valence_band_top_percent": {"O 2p": 49, "C 2p": 40, "Br 4p": 7, "H 1s": 1, "the rest": 3}, "shares_within_0.3_eV_of_the_conduction_band_bottom_percent": {"C 2p": 75, "O 2p": 19, "Br 4p": 2, "the rest": 4}, "shares_of_the_highest_filled_state_percent": {"O 2p": 47, "C 2p": 47, "Br 4p": 3, "H 1s": 1, "the rest": 3}, "shares_of_the_lowest_empty_state_percent": {"C 2p": 73, "O 2p": 21, "Br 4p": 2, "H 1s": 1, "the rest": 4}}, "ground_state": {"method": "r²SCAN+rVV10", "program": "our DFT code", "energy_above_hull_meV_per_atom": 209, "magnetic_order": "none"}, "run_times": {"this_property": ["Our DFT code, r²SCAN+rVV10 single point with density of states (48 atoms, 60 k-points, 400-point k-mesh for the density of states): 1.7 min on 16 vCPUs (AMD EPYC)."]}}